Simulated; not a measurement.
{"formula": "Ca2Co2RhIr2B4", "space_group": "Fmmm", "property": "plasma frequency and Fermi velocity", "method": {"name": "r²SCAN", "program": "The DFT code and BoltzTraP2 26.3.1", "known_error": "In our tests on 28 metals, its plasma frequencies missed the measured ones by 13% in the median and were mostly too high, most of all in the magnets Fe and FeSn, at 1.7 and 2.6 times the measured."}, "notes": ["BoltzTraP2 interpolated the bands from 636 irreducible k-points. The sums over the Fermi surface are at 300 K, without spin–orbit coupling. The plasma frequency is Drude's, unscreened. All electrons are taken to have one mean free path λ, which isn't calculated. Correlations that make electrons heavier are left out.", "The remaining notes are on the crystal's structure and ground state.", "r²SCAN puts the magnetic metals Cr, Fe and Co too low in energy beside many of their compounds, so one that has been made can seem unstable, most of all where that element is among its competing phases."], "values": {"plasma_frequency_eV": 3.1, "rms_fermi_velocity_1e5_m_per_s": 3.41, "resistivity_times_mean_free_path_1e-16_ohm_m2": 19.5, "lowest_plasma_frequency_eV": 2.81, "highest_plasma_frequency_eV": 3.35, "resistivity_times_mean_free_path_along_best_axis_1e-16_ohm_m2": 18.5, "resistivity_times_mean_free_path_along_worst_axis_1e-16_ohm_m2": 21.2}, "structure": {"cell": {"a": 5.371, "b": 9.786, "c": 10.927}, "sites": [["Ca", "8i", 0, 0, 0.3563], ["Co", "8e", 0.25, 0.25, 0], ["Rh", "4a", 0, 0, 0], ["Ir", "8f", 0.25, 0.25, 0.25], ["B", "16m", 0, 0.1678, 0.1233]], "relaxed_in": "r²SCAN", "starting_structure": "a calculated one from the Open Quantum Materials Database"}, "ground_state": {"method": "r²SCAN", "program": "dft", "energy_above_hull_meV_per_atom": 56, "magnetic_order": "none"}, "notes_on_the_results": {"notes": ["The plasma frequency is 3.35 eV along a, 3.13 along c and 2.81 along b, with a root mean square of 3.10. On their own k-mesh, these sums have 0.41 states per eV and atom at the Fermi level.", "The resistivity times λ is 18.5 × 10⁻¹⁶ Ω m² along a, 19.1 along c and 21.2 along b, with a harmonic mean of 19.5."]}, "run_times": {"this_property": ["r²SCAN single point with band energies, 5 runs (11 atoms, 320 k-points): from 11 s to 40 s (both of those: bands at 320 k-points) on 16 vCPUs, summing to 1.7 min.", "BoltzTraP2, band interpolation and Boltzmann transport, 3 runs (11 atoms): from 3 s (6 bands, 264 irreducible k-points) to 4 s (6 bands, 636 irreducible k-points) on 4 vCPUs (Intel Xeon), summing to 11 s.", "Together these used 28 vCPU-minutes."]}}